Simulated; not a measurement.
{"property": "capture of carriers at a defect's level", "host": "monoclinic HfO₂", "formula": "HfO2", "space_group": "P2_1/c", "defect": "Ti on a site of Hf next to a vacancy of Hf", "symbol": "Ti_Hf–v_Hf", "level": "(0/-1)", "method": "Every value is calculated by DFT, and not measured, in our plane-wave PAW DFT code. Each is under its method's name: the screened hybrid HSE06; DD-r²SCAN, which is r²SCAN with a share of 1/ε∞ = 0.22 of unscreened exact exchange; the middle-range hybrid HISS; or plain r²SCAN, whose gap is too narrow. The cell has 144 sites, on r²SCAN's lattice, with one mean-value k-point and smooth cutoffs centred on 510 eV (HSE06 and HISS) and 540 eV (DD-r²SCAN and r²SCAN). Each charge's start came from a search of many sites, shapes and spins in r²SCAN and HSE06, on an earlier build. HSE06 relaxed those starts. To find two states that a downhill path joins, one charge's structure is then given the other charge and relaxed. Each method relaxed both states at those spins, and followed each along the line through the minima, with closed shells kept unpolarised. Lower electronic states were searched for at both minima's structures, and not at the other points. The points take a looser SCF tolerance than the default, which moved a test's energy by under 0.2 meV. Where the carrier leaves its orbital on the defect, the difference of the two curves is extended as a straight line. Levels have Kumagai and Oba's correction (Phys. Rev. B 89, 195205), and count from that method's own band edges. The ions beyond the cell are added, as a second vibration that a point charge displaces, to the relaxation energies, Huang–Rhys factors, light, barriers and cross-sections. Cross-sections follow Alkauskas, Yan and Van de Walle (Phys. Rev. B 90, 075202), on each method's anharmonic curves. All take HSE06's electron–phonon coupling with the bands within 26 meV of the edge, uncorrected for the cell's charge, and a point charge's Sommerfeld factor at HSE06's harmonic mean mass. That analysis is by our own code. There is no spin–orbit coupling, dispersion term, vibrational entropy or narrowing of the gap by vibrations.", "lab_check": {"result": "This kind missed most of the marks that were set before it was compared with measurements. Only its levels passed. The figures are HSE06's, mostly for Si, Ge and GaN, and no gate oxide or silicon nitride was checked.", "levels": "Passed in HSE06 and DD-r²SCAN, and missed in the other two. 55 of 57 were found, and missed by 0.13 eV on average (10% of the gap), and by up to 0.67. DD-r²SCAN's missed by 0.13, HISS's by 0.18 and r²SCAN's by 0.28. Differences within a host missed by 0.14 eV, which is 90% of their mean size, though those over 0.2 eV had the right sign in 93% of pairs. The only three in oxides (Ga₂O₃ and ZnO) were all about 0.4 eV too shallow (34 to 71% of their depth). HSE06's gaps of GaN and AlN are 8% too narrow, and the other hybrids' 5 to 16% too wide. Oxides' gaps may be further off.", "relaxation_energies": "Missed. 20 were too large by 0.17 eV on average (53% of the measured mean), as an offset and not a factor, and the other hybrids' were larger still. In GaN about 0.07 eV of that comes from how the measured ones are defined. Changes within a host were good to 28%, and those over 0.1 eV had the right sign in 96% of pairs. Ten phonon energies were 37% too low, largely as they leave out the ions beyond the cell.", "light": "Missed. All 16 energies were too low, by 0.45 eV on average (17%; DD-r²SCAN's missed by 12% and HISS's by 11%) and by up to 1.3 in ZnO, though changes over 0.2 eV within a host all had the right sign. Ten widths in GaN were within 11% on average, but their order was unreliable.", "cross_sections": "Missed badly. 30 of 44 got a value. The 16 that release under three times their relaxation energy were off by a median factor of 10, and by up to 10⁵. The other 14 were off by a median factor of about 6,000, and by up to 10¹⁰ or more, nearly all too low, as were all 7 at attractive centres.", "barriers": "Missed. The cross-sections' own had a value for only 11, which missed by 0.02 eV on average, or as much as their size. Of the 16 classical barriers on the curves, 8 were under 0.1 eV, and the rest were 0.12 to 2.3 eV. So a high barrier or a small cross-section here doesn't show that the real capture is slow."}, "known_error": "A random sample, of 69 levels of 25 defects, was repeated in HSE06 in a cell about twice as large, at one k-point. In gaps over 2 eV the levels moved by 0.3% of the gap on average, the relaxation energies by 1.5% of their mean and the barriers by 5% of theirs. In narrower gaps those were 1.3%, 7% and 27%, the last mostly in a few cases. Cross-sections typically moved under twofold, but at worst by over 10⁵ (in Ge). By the later, fuller set of those repeats, about one in nine distances between the minima, and one in seven Huang–Rhys factors, moved by 10% or more. Searching 26 crossings in all coordinates changed their barriers by about 20% of their mean, and lowered 5 by over 0.1 eV. In a small cell, VASP's HSE06 repeated 172 sums of the two relaxation energies to 0.3% of their mean in the wider gaps, and to 0.5% in the narrower. In one more it ended in another electronic state, and was 55% higher. A barrier that rests on an extended curve is rough. Searching 61 defects again, with three times the random moves, found a lower state at 7 of their 183 stable charges (4%).", "definitions": "Q is the mass-weighted distance along the straight line from the higher charge's minimum (x = 0) to the lower's (x = 1). A charge's relaxation energy is its energy at the other's structure above its own minimum. Its phonon energy is from the cell's curvature along Q about that minimum, and its Huang–Rhys factor counts the phonons in its relaxation. A barrier on the curves is the least classical energy at which the two states meet, with the carrier at its band's edge. Tunnelling or a crossing off the line can make a real activation energy far lower, and a repulsive centre's field adds to it. Marcus's is (released − λ)²/4λ, for the mean relaxation energy λ, where the two are within twofold. A capture is inverted if it releases more than the final charge's relaxation energy. Light's energies are vertical ones, between the level and that band's edge. They're given where they lie in the gap and both charges keep the carrier on the defect, and don't show that it glows. A width is at half height, for a Gaussian. It takes one vibration along the line for all those in the cell, and so is narrower than they would give wherever soft and stiff ones both take part. A cross-section is for direct capture by many phonons alone, into one final structure, and is the coefficient over √(3kT/m), with the density-of-states mass. It leaves out capture through excited or hydrogen-like states, other vibrations, Auger capture and light, so a real one can be far larger. The carrier is taken to be in its band, though many oxides trap holes by themselves. A host's atom between the sites, with an empty site beside it, has sometimes just swung aside by about 1 Å, with its bonds whole. A small v is a vacancy.", "notes_with_values_in_HSE06_unless_they_name_another_method": ["In this host HSE06 traps a hole with no defect, about 0.11 eV from its band's edge. So a defect binds one only by as much as its level is deeper than that.", "Some of these results are doubtful; see the notes after them."], "band_gap_eV": {"HSE06": 5.72, "DD-r²SCAN": 6.58, "HISS": 6.58, "r²SCAN": 4.59}, "level_above_valence_band_eV": {"HSE06": 3.43, "DD-r²SCAN": 3.73, "HISS": 3.57, "r²SCAN": 1.12}, "distance_between_the_minima_u½Å": {"HSE06": 2.13, "DD-r²SCAN": 2.13, "HISS": 2.09, "r²SCAN": 5.25}, "longest_move_of_an_atom_Å": {"HSE06": 0.18, "DD-r²SCAN": 0.18, "HISS": 0.17, "r²SCAN": 0.92}, "part_of_each_relaxation_energy_from_ions_beyond_the_cell_eV": 0.28, "states": [{"charge": 0, "net_spin_μB": 0, "structure_in_HSE06": "One O lies between the sites, with 2 O at 1.41 to 1.42 Å and 1 Ti at 2.68 Å. One Ti lies on a 7-fold site of Hf, with 7 O at 1.83 to 2.68 Å. A 3-fold site of O is empty, 1.62 Å from the O and 2.30 Å from the Ti. A 7-fold site of Hf is empty, 1.05 Å from the O and 3.47 Å from the Ti. The two empty sites are 2.05 Å apart. Those two atoms are 2.68 Å apart.", "relaxation_is_a_rough_one_from_an_extended_curve_in": "r²SCAN", "relaxation_energy_eV": {"HSE06": 1.13, "DD-r²SCAN": 1.17, "HISS": 1.24, "r²SCAN": 1.72}, "phonon_energy_meV": {"HSE06": 41, "DD-r²SCAN": 43, "HISS": 45, "r²SCAN": 63}, "Huang_Rhys_factor": {"HSE06": 24.0, "DD-r²SCAN": 24.0, "HISS": 25.0, "r²SCAN": 26.0}}, {"charge": -1, "net_spin_μB": 1, "structure_in_HSE06": "One O lies 0.95 Å from a 7-fold site of Hf, with 2 O at 1.41 to 1.42 Å. One Ti lies on a 7-fold site of Hf, with 6 O at 1.90 to 2.42 Å. A 3-fold site of O is empty, 1.74 Å from the O and 2.33 Å from the Ti. Those two atoms are 2.84 Å apart.", "relaxation_energy_eV": {"HSE06": 1.15, "DD-r²SCAN": 1.19, "HISS": 1.27, "r²SCAN": 2.84}, "phonon_energy_meV": {"HSE06": 39, "DD-r²SCAN": 40, "HISS": 42, "r²SCAN": 30}, "Huang_Rhys_factor": {"HSE06": 26.0, "DD-r²SCAN": 26.0, "HISS": 27.0, "r²SCAN": 87.0}}], "electron_capture": {"reaction": "Ti_Hf–v_Hf(0) + e⁻ → Ti_Hf–v_Hf(-1)", "centre": "neutral", "energy_released_eV": {"HSE06": 2.29, "DD-r²SCAN": 2.85, "HISS": 3.01, "r²SCAN": 3.46}, "barrier_rests_on_an_extended_curve_in": "HSE06, DD-r²SCAN and HISS", "barrier_on_the_curves_eV": {"r²SCAN": "not found, as the level stops moving"}, "Marcus's_barrier_eV": {"HSE06": 0.29, "DD-r²SCAN": 0.59, "HISS": 0.61, "r²SCAN": 0.15}, "emitted_light_eV": {"HSE06": 1.14, "DD-r²SCAN": 1.66, "HISS": 1.73, "r²SCAN": 0.62}, "its_width_at_0_K_eV": {"HSE06": 0.57, "DD-r²SCAN": 0.58, "HISS": 0.61}, "absorbed_light_that_frees_the_carrier_eV": {"HSE06": 3.42, "DD-r²SCAN": 4.02, "HISS": 4.25}, "direct_multiphonon_cross_section_at_300_K_cm²": {"HSE06": 1.1e-17, "DD-r²SCAN": 2.4e-20, "HISS": 1.8e-20}, "its_range_among_the_hybrids_in_decades": 2.8, "in_HSE06": {"coupling_eV_per_u½Å": 0.028, "coupling_taken_at": "Ti_Hf–v_Hf(-1)", "Sommerfeld_factor_at_300_K": 1.0, "coefficient_at_300_K_cm³_per_s": 1e-10, "cross_section_cm²": {"150 K": 4.8e-18, "450 K": 2.9e-17}, "its_activation_energy_near_300_K_eV": 0.05}}, "hole_capture": {"reaction": "Ti_Hf–v_Hf(-1) + h⁺ → Ti_Hf–v_Hf(0)", "centre": "attractive", "energy_released_eV": {"HSE06": 3.43, "DD-r²SCAN": 3.73, "HISS": 3.57, "r²SCAN": 1.12}, "Marcus's_barrier_eV": {"HSE06": 1.15, "DD-r²SCAN": 1.37, "HISS": 1.06, "r²SCAN": 0.15}, "emitted_light_eV": {"HSE06": 2.3, "DD-r²SCAN": 2.56, "HISS": 2.33}, "its_width_at_0_K_eV": {"HSE06": 0.55, "DD-r²SCAN": 0.56, "HISS": 0.59}, "absorbed_light_that_frees_the_carrier_eV": {"HSE06": 4.58, "DD-r²SCAN": 4.92, "HISS": 4.84, "r²SCAN": 3.97}, "doubts_on_the_cross_section": "In HSE06 the capture releases over three times its relaxation energy, where one vibration gives far too little, and other routes usually take over. An attractive centre often captures much faster through its hydrogen-like states.", "direct_multiphonon_cross_section_at_300_K_cm²": {"HSE06": "under 1e-24", "DD-r²SCAN": "under 1e-24", "HISS": 1.7e-24}, "in_HSE06": {"coupling_eV_per_u½Å": 0.013, "coupling_taken_at": "Ti_Hf–v_Hf(0)", "Sommerfeld_factor_at_300_K": 15.0}}, "agreement_between_methods": {"the_level_lies": {"in the gap's upper half": "HSE06, DD-r²SCAN and HISS", "in the gap's lower half": "r²SCAN"}, "the_lower_barrier_on_the_curves_is": {"the electron's": "HSE06, DD-r²SCAN and HISS"}, "the_electron's_capture_is": {"inverted": "HSE06, DD-r²SCAN, HISS and r²SCAN"}, "the_hole's_capture_is": {"inverted": "HSE06, DD-r²SCAN and HISS", "not inverted": "r²SCAN"}, "range_of_λ_among_the_hybrids_as_percent_of_its_mean": 10}, "atoms_in_HSE06": {"orbital_that_takes_the_carrier": "By Löwdin's projections at x = 0.5 and one k-point, which can make like atoms differ, it has 82% on Ti1 (mostly d), and 0% on the half of the atoms that is furthest from the defect.", "bonds_and_near_distances_that_change_most_Å_from_0_to_-1": ["O5–Ti1 1.927 → 2.112", "O1–Ti1 2.679 → 2.843", "Hf2–O2 2.378 → 2.264", "O8–Ti1 2.311 → 2.422", "O7–Ti1 2.067 → 2.165", "Hf3–O4 2.197 → 2.103"], "columns": "atom | place at x = 0, in Å from the defect's middle | move to x = 1, in Å | moments at x = 0 and 1, in μB | Bader charges likewise", "nearest_atoms": ["O1 | 0.36 -0.63 0.41 | 0.11 -0.07 0.12 | 0.00 0.03 | -0.05 -0.04", "Ti1 | -1.24 0.15 -1.60 | 0.09 -0.03 -0.06 | 0.00 0.87 | 2.40 2.08", "O2 | 0.09 -1.76 1.21 | 0.03 -0.07 0.09 | 0.00 0.00 | -0.72 -0.74", "O3 | 0.30 -1.02 -0.95 | 0.05 -0.02 0.12 | 0.00 0.01 | -0.68 -0.72", "O4 | -0.03 1.45 -2.05 | 0.05 0.09 -0.07 | 0.00 -0.01 | -1.27 -1.35", "O7 | -2.30 1.17 -3.04 | -0.04 0.04 -0.05 | 0.00 0.02 | -1.38 -1.40", "Hf1 | -1.67 2.44 1.26 | -0.01 -0.02 -0.02 | 0.00 0.01 | 2.75 2.74", "O8 | -2.27 -1.43 -0.26 | -0.03 -0.05 0.01 | 0.00 0.01 | -1.38 -1.39", "O9 | 2.05 1.28 2.27 | 0.00 -0.01 0.00 | 0.00 0.00 | -1.33 -1.34", "O10 | 2.98 -1.53 -0.42 | 0.03 0.00 0.00 | 0.00 0.00 | -1.36 -1.36", "O12 | 2.52 -1.46 2.49 | 0.01 0.00 0.01 | 0.00 0.00 | -1.35 -1.35", "Hf2 | 0.93 -2.42 3.33 | -0.01 0.00 0.00 | 0.00 0.00 | 2.77 2.77", "Hf3 | 1.75 2.71 -1.84 | -0.01 0.01 -0.02 | 0.00 0.00 | 2.77 2.76"]}, "curves_in_HSE06": {"columns": "x | Q in u½Å | the cell's energy in eV above its own minimum, of Ti_Hf–v_Hf(0) | of Ti_Hf–v_Hf(-1). Brackets mark a point that the curve leaves out, as one charge's electrons are changing their state there or before it, and a dash one that wasn't obtained.", "points": ["-1.54 | -3.28 | 2.624 | –", "-1.16 | -2.47 | 1.420 | –", "-0.78 | -1.67 | 0.617 | –", "-0.40 | -0.84 | 0.152 | (1.677)", "0.00 | 0.00 | 0.000 | 0.865", "0.25 | 0.53 | 0.057 | 0.482", "0.50 | 1.07 | 0.221 | 0.212", "0.75 | 1.60 | 0.487 | 0.052", "1.00 | 2.13 | 0.847 | 0.000", "1.41 | 3.00 | 1.622 | 0.136", "1.86 | 3.96 | 2.735 | 0.594", "2.33 | 4.96 | 4.142 | 1.396", "2.82 | 6.01 | 5.896 | 2.597"]}, "host_crystal": {"primitive_cell_Å": ["5.1136 0.0000 -0.0068", "0.0000 5.1816 0.0000", "-0.8647 0.0000 5.2237"], "supercell_matrix": [[-1, 2, -1], [1, 2, 1], [2, -1, -1]], "nearest_image_Å": 12.4, "means_over_directions_in_r²SCAN": {"optical_permittivity": 4.55, "static_permittivity": 17.6, "mean_longitudinal_optical_phonon_meV": 83}, "masses_of_one_band_and_valley_in_HSE06": {"electron": {"density_of_states": 1.6, "harmonic_mean": 1.3}, "hole": {"density_of_states": 3.1, "harmonic_mean": 2.7}}}, "notes_on_the_results": {"notes_with_values_in_HSE06_unless_they_name_another_method": ["This Ti_Hf–v_Hf(-1) lies 1.49 eV above the lowest that was found at that charge, and so is metastable. The level between the two charges' lowest states is at 1.94 eV from the valence band's edge.", "In r²SCAN an atom ended over 0.25 Å from its start, so the values are for another structure than HSE06's.", "In r²SCAN the level stops moving along the line before it reaches the conduction band. An excited state, which an extended curve may follow, or other motions could still take it there, so this doesn't show that electrons are captured slowly.", "In r²SCAN the carrier moves to other atoms on the way to the conduction band, and the curves follow it. Its first orbital might still reach the band.", "In r²SCAN an atom moves by over 0.6 Å, so one straight vibration describes the change only roughly."]}, "run_times": ["HSE06 relaxation and search for lower electronic states in our DFT code, 4 runs (143 atoms): 34 to 149 s each on one H100.", "HSE06 in our DFT code: both charges' relaxations, the points of both curves, and the searches for lower electronic states (143 atoms): 263 s on one H100.", "HSE06 relaxation of the perfect supercell, and band edges in the primitive cell, in our DFT code (144 atoms): 19 s on one H200.", "HSE06 electron–phonon couplings with the band edges in our DFT code (143 atoms): 173 s on one H100.", "DD-r²SCAN in our DFT code: both charges' relaxations, the points of both curves, and the searches for lower electronic states (143 atoms): 332 s on one H100.", "DD-r²SCAN relaxation of the perfect supercell, and band edges in the primitive cell, in our DFT code (144 atoms): 17 s on one H200.", "HISS in our DFT code: both charges' relaxations, the points of both curves, and the searches for lower electronic states (143 atoms): 374 s on one H100.", "HISS relaxation of the perfect supercell, and band edges in the primitive cell, in our DFT code (144 atoms): 49 s on one H200.", "r²SCAN in our DFT code: both charges' relaxations, the points of both curves, and the searches for lower electronic states (143 atoms): 2,130 s on 32 vCPUs (Intel Xeon 6975P-C).", "r²SCAN relaxation of the perfect supercell, and band edges in the primitive cell, in our DFT code (144 atoms): 20 s on 32 vCPUs (AMD EPYC)."]}